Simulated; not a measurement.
{"formula": "Ca4Mg[B4O6(OH)6](CO3)2", "space_group": "C2/m", "property": "relaxed structure and formation energy", "method": {"name": "r²SCAN+rVV10", "program": "dft", "known_error": "On molecular and organic crystals with hydrogen in our tests, none with a Hubbard U, it put 14 formation energies 0.1 eV per atom below their measured enthalpies, and made volumes 5% too small, on average. Its competing phases and elements may have used any of our builds. Put on one zero, their energies agreed within 0.13 meV per atom in nine of ten, but about one magnetic run in fifty ended in another state."}, "notes": ["A learned potential took the relaxation's first steps, and DFT finished it. No distortion of lower symmetry was looked for, except any that an order of spins or orbitals brings, so the crystal may be unstable against one.", "The hull is built from a list of measured and predicted phases of these elements, in the same method. Most of those were relaxed by a learned potential and then loosely by DFT, which in a few left the potential's cell as it was.", "A label such as H1 counts that element's sites, in the structure's order.", "Our list of phases has no other structure of this formula, so none was compared.", "The gap in r²SCAN+rVV10 is typically 20 to 30% too narrow, by our tests."], "values": {"formation_energy_eV_per_atom": -2.335, "energy_above_hull_meV_per_atom": 32, "cohesive_energy_eV_per_atom": 5.67, "band_gap_eV": 5.41, "gap_is_direct": false, "least_direct_gap_eV": 5.61, "density_g_per_cm3": 2.82, "volume_Å3_per_atom": 9.18, "magnetic_order": "none", "dimensions_of_bonding": 3, "is_polar": false, "nearest_neighbours_Å": {"H–O": 0.96, "C–O": 1.28, "B–O": 1.4, "Mg–O": 2.0, "Ca–O": 2.37}, "neighbours": {"Ca": "8 O at 2.37 to 2.82 Å", "Mg": "6 O (2 at 2.00 and 4 at 2.10 Å) [MgO₆ octahedron, angles 68 to 112°]", "H1": "1 O at 0.97 Å, facing 2 O at 2.35 Å (O–H···O 151°)", "H2": "1 O at 0.96 Å, facing 1 O at 2.45 Å (O–H···O 117°)", "B1 and B2": "4 O at 1.40 to 1.51 Å", "C": "3 O (1 at 1.28 and 2 at 1.30 Å)", "O1": "1 B at 1.40 Å, 1 Mg at 2.00 Å and 2 Ca at 2.37 Å", "O2": "1 H at 0.97 Å, 1 B at 1.51 Å and 2 Ca at 2.55 Å", "O3": "1 C at 1.28 Å and 2 Ca at 2.43 Å", "O4": "1 H at 0.96 Å, 1 B at 1.47 Å and 1 Ca at 2.37 Å", "O5": "2 B at 1.46 and 1.50 Å (121° apart), 1 Mg at 2.10 Å and 1 Ca at 2.44 Å", "O6": "1 C at 1.30 Å and 3 Ca (1 at 2.42, 1 at 2.54 and 1 at 2.82 Å)"}, "shortest_distances_of_other_pairs_Å": {"Ca–C": 3.01, "Ca–B": 3.1, "Ca–Mg": 3.32, "Ca–Ca": 3.7}, "lowest_mixture_of_other_formulas": [{"formula": "Ca2B4O4(OH)8", "space_group": "P2_1/c", "share_of_atoms": 0.371, "formation_energy_eV_per_atom": -2.116}, {"formula": "CaCO3", "space_group": "Pnma", "share_of_atoms": 0.286, "formation_energy_eV_per_atom": -2.484, "structure_is_from": "the Materials Project"}, {"formula": "CaBO2(OH)", "space_group": "P2_1/c", "share_of_atoms": 0.171, "formation_energy_eV_per_atom": -2.612, "structure_is_from": "the Materials Project"}, {"formula": "Mg2[B2O4(OH)](OH)", "space_group": "P2_1/c", "share_of_atoms": 0.171, "formation_energy_eV_per_atom": -2.466, "structure_is_from": "the Materials Project"}], "energy_above_that_mixture_meV_per_atom": 32}, "measured": ["Measured at an unlisted temperature: a = 17.840 Å, b = 8.380 Å, c = 4.445 Å and β = 102.04° (Burns and Hawthorne, Mineralogical Magazine, 1995; COD 9009498). The relaxed volume is 1.1% smaller. In the measured cell, the relaxed fractional coordinates put every atom but H within 0.17 Å of its measured place, and every H within 0.51 Å. A measured place of H is often rough, above all where it was found with X-rays, which hardly see H and put it too near the atom that it is bonded to.", "Measured: density 2.77 g/cm³ (borcarite).", "Measured: density 2.79 g/cm³ (borcarite, calculated from cell, X-ray).", "Measured: density 2.77 g/cm³ (borcarite, measured specific gravity).", "Measured: volume 9.28 Å³/atom (diffraction)."], "structure": {"cell": {"a": 17.284, "b": 8.53, "c": 4.447, "beta": 101.36}, "sites": [["Ca", "8j", 0.1569, 0.2332, 0.1441], ["Mg", "2a", 0, 0, 0], ["H", "4i", 0.2181, 0, 0.6792], ["H", "8j", 0.0073, 0.3967, 0.2107], ["B", "4h", 0, 0.2288, 0.5], ["B", "4i", 0.099, 0, 0.614], ["C", "4i", 0.3102, 0, 0.2543], ["O", "4i", 0.1025, 0, 0.3029], ["O", "4i", 0.1804, 0, 0.8138], ["O", "4i", 0.3533, 0, 0.0501], ["O", "8j", 0.0455, 0.3271, 0.3255], ["O", "8j", 0.0569, 0.138, 0.7189], ["O", "8j", 0.2128, 0.3679, 0.6494]], "relaxed_in": "r²SCAN+rVV10", "before_relaxation": {"source": "a calculated one from the Materials Project", "space_group": "C2/m", "cell": {"a": 17.928, "b": 8.711, "c": 4.524, "beta": 101.98}, "sites": [["Ca", "8j", 0.1559, 0.2307, 0.1585], ["Mg", "2a", 0, 0, 0], ["H", "4i", 0.2134, 0, 0.6991], ["H", "8j", 0.0064, 0.3869, 0.2055], ["B", "4h", 0, 0.2242, 0.5], ["B", "4i", 0.0968, 0, 0.6186], ["C", "4i", 0.305, 0, 0.2487], ["O", "4i", 0.1011, 0, 0.3106], ["O", "4i", 0.1751, 0, 0.8241], ["O", "4i", 0.3434, 0, 0.0353], ["O", "8j", 0.0442, 0.3211, 0.3261], ["O", "8j", 0.0558, 0.136, 0.7202], ["O", "8j", 0.2154, 0.3694, 0.6491]]}}, "notes_on_the_results": {"notes": ["Through its 8 O, Ca shares edges with 3 Ca, 1 Mg, 1 B and 1 C, and corners with 3 Ca, 3 B and 2 C. Through its 6 O, Mg shares edges with 4 Ca and 2 B, and corners with 6 B. Through its 4 O, B1 shares corners with 4 Ca, 2 Mg and 2 B (B–O–B 121°). Through its 4 O, B2 shares edges with 2 Ca and 1 Mg, and corners with 2 Ca, 1 Mg and 2 B (B–O–B 121°). Through its 3 O, C shares edges with 2 Ca, and corners with 4 Ca.", "The formation energy is relative to fcc Ca, hcp Mg, H₂ molecules, α-rhombohedral B, graphite and O₂ molecules.", "The relaxed crystal is itself among the listed phases, one from the Materials Project, and the Materials Project or the COD lists a sample in its space group.", "No moments survive from a start with parallel spins.", "The band gap is indirect, from the zone-boundary point k = (1, 0, −0.5) to Γ. The least direct gap lies at Γ. Here k is in the reciprocal axes of the conventional cell."]}, "run_times": {"relaxation_and_ground_state": ["The learned potential PET-MAD, first guess at the structure, which DFT may not use (35 atoms): 23 s on 4 vCPUs (AMD EPYC).", "r²SCAN+rVV10 single point, 2 runs (35 atoms): 12 s (135 k-points) and 14 s (32 k-points, spin-polarised) on 16 vCPUs (AMD EPYC).", "r²SCAN+rVV10 relaxation (35 atoms, 32 k-points, 8 steps): 16 s on 16 vCPUs (AMD EPYC).", "r²SCAN+rVV10 single point with band energies, 3 runs (35 atoms, 32 k-points): from 8 s (bands at 10 k-points) to 16 s (bands at 79 k-points) on 16 vCPUs (AMD EPYC), summing to 33 s.", "Together these used 22 vCPU-minutes."]}}